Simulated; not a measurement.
{"capacitor": "A film of wurtzite Al₀.₆₇Sc₀.₃₃N (0001), 8 cation planes thick, at the polar bulk's lattice, on Pt(111) and under Nb-ended NbN(111)", "model": "It's a periodic stack at 0 K, which starts as one domain with abrupt, coherent interfaces, though the search may move their outermost anions. The two electrodes' slabs touch across the cell's boundary, which shorts the capacitor. The cell's area is 27.6 Å², each plane has 3 of the film's cations, and the electrodes are strained onto it. The alloy is one ordered arrangement, with the same composition in every layer, and its rarer cations in zigzag chains of neighbours across the film, so its gap can differ from a random alloy's. Unless a change is named, the film starts stoichiometric, in whole bilayers. Polarisation is counted from the flat, layered form's, so it points to the metal-polar face.", "method": "Plane-wave PAW DFT in VASP 6.6.1 at 520 eV, with 6 irreducible k-points, Gaussian smearing of 0.15 eV and no spin. For each face the learned potential PET-MAD proposed structures, from a basin-hopping search of the registry and the outermost atoms' places, at one orientation of the electrode. Where it found several low ones, they were ranked by three DFT steps each, in a film of 6 cation planes whose middle was held as in the bulk. PET-MAD alone chose the two electrodes' registry on each other. The whole stack's atoms and its third cell vector were then relaxed in r²SCAN+rVV10, with PET-MAD proposing the steps. Every other method is a single point on that structure. A barrier is the distance from the Fermi level to the film's band edge, extrapolated to its outermost cations along the straight line of the electrostatic potential at its middle's atoms, whose slope is the field. In a polar (001) fluorite that line is fitted with a tail from each face, which falls to 31% a plane, so its field is the one that the middle would have without the faces' distortions. r²SCAN+rVV10's edges are those of a crystal that repeats the film's middle, on a Γ-centred mesh and without spin–orbit coupling. Each other method's edges are those, moved by its difference from r²SCAN+rVV10 in the bulk. r²SCAN+rVV10, PBEsol, LDA and RPBE, whose gaps are too small, are each self-consistent in the whole stack, as is TASK, whose gap is wider. The values with HSE06's edges keep r²SCAN+rVV10's potential and Fermi level in the stack. The polarisation is the Berry phase of the crystal that repeats the middle, and the displacement field adds the electrons' response to the film's field, by PBEsol's optical permittivity. A layer's offset is null where it lacks a fifth or more of the bulk's anions. A contact is a pair within 1.2 times the sum of its covalent radii, and isn't a bond where anions lie between two metals.", "known_errors": "These ideal interfaces miss our marks against measured ones, which are rough, oxidised and full of defects. Our 52 barriers with HSE06's edges are a mean of 0.6 eV (28%) off, counting three that we couldn't calculate as wholly wrong, and their changes between electrodes 0.47 eV (94%), with 71% of signs right. In GaN the Fermi level always came out too near the valence band, by up to 1.2 eV. In our own tests, HSE06 in the whole stack differed from its edges alone by a mean of 0.15 eV, and by up to 0.7 (25%). An electrode twice as thick moved two stacks' barriers by up to 0.07 eV (3%), and Quantum ESPRESSO matched VASP's PBEsol barriers to a mean of 0.01 eV (under 1%). The barriers' changes on switching also miss our mark. Eight are a mean of 0.7 eV (130%) from measured ones, which is worse than guessing no change. SrRuO₃'s screening length on BaTiO₃ is 2.1 and 3.4 times two measured ones. An electrode twice as thick moved two stacks' changes by 0.05 eV (14 and 10%). The four built-in voltages that we checked against measurements were a mean of 1.3 V (about 190%) off, and two had the wrong sign. These energies have no measured values to be checked against. Faces of nearly the same energy can have very different barriers, and the search can miss a lower one. Between HfO₂, Hf₀.₅Zr₀.₅O₂ and ZrO₂ on one electrode, beyond the usual shift between those films, 30% of the barriers differed by over 0.25 eV (14% of their mean), and the worst by 2.5 eV, which can reverse the change on switching. So such a difference may come from the face that was found, and not from the film or electrode.", "numerical_checks": {"polarised_upwards": "The relaxation took 11 DFT points, and left a largest force of 0.020 eV/Å. A single point with spin ended with no moment over 0.05 µB. A finer k-mesh moves PBEsol's barriers by up to 0.003 eV (0.1% of its gap), and the voltage across the film from -1.241 to -1.242 V (by 0%).", "polarised_downwards": "The relaxation took 12 DFT points, and left a largest force of 0.014 eV/Å. A single point with spin ended with moments of up to 0.28 µB, on Pt, and an energy 0.018 eV a cell lower. A finer k-mesh moves PBEsol's barriers by up to 0.012 eV (0.4% of its gap), and the voltage across the film from -0.906 to -0.903 V (by 0%). Spin moves r²SCAN+rVV10's barriers by up to 0.016 eV (0.5% of its gap), and the voltage across the film from -1.022 to -0.999 V (by 2%)."}, "doubts": ["Some of these results are doubtful; see the notes after them."], "the_film's_bulk": {"lattice": "stress-free", "atoms_in_its_cell": 12, "that_cell's_r²SCAN+rVV10_edges_A": [5.636, 5.657, 4.96], "angles_deg": [90.0, 90.0, 119.9], "gaps_eV": {"r²SCAN+rVV10": 3.28, "PBEsol": 2.8, "LDA": 2.75, "RPBE": 2.94, "TASK": 3.93, "HSE06": 4.2}, "the_polar_phase's_r²SCAN+rVV10_polarisation_across_the_film_uC_per_cm2": 106.3, "its_PBEsol_optical_permittivity": 5.7}, "the_bottom_electrode": {"crystal": "fcc Pt", "face": "Pt(111)", "r²SCAN+rVV10_bulk_a_b_c_A": [3.935, 3.935, 3.935], "principal_strains_to_fit_the_film_percent": [1.8, 1.3], "atomic_planes": 5, "atoms_in_its_first_plane": {"Pt": 4}}, "the_top_electrode": {"crystal": "rock-salt NbN", "face": "Nb-ended NbN(111)", "r²SCAN+rVV10_bulk_a_b_c_A": [4.403, 4.403, 4.403], "principal_strains_to_fit_the_film_percent": [5.0, 4.5], "atomic_planes": 7, "atoms_in_its_first_plane": {"Nb": 3}}, "on_switching": {"about": "Each polarity has its own lowest interfaces, so these include any change in their bonding or registry, which a real electrode may not follow. The effective screening length is ε₀ times the barrier's change over the displacement field's, and is negative where that bonding outweighs the imperfect screening.", "the_bottom_electrode": {"electron_barrier_with_the_polarisation_pointing_away_less_towards_it_eV": {"r²SCAN+rVV10": -0.65, "PBEsol": -0.62, "LDA": -0.59, "RPBE": -0.62, "TASK": -0.69, "the_methods_agree_in_sign": "yes", "PBEsol_on_a_finer_k-mesh": -0.61, "r²SCAN+rVV10_with_spin": -0.64}, "r²SCAN+rVV10_effective_screening_length_A": -0.028}, "the_top_electrode": {"electron_barrier_with_the_polarisation_pointing_away_less_towards_it_eV": {"r²SCAN+rVV10": 0.99, "PBEsol": 0.95, "LDA": 0.95, "RPBE": 0.96, "TASK": 1.02, "the_methods_agree_in_sign": "yes", "PBEsol_on_a_finer_k-mesh": 0.95, "r²SCAN+rVV10_with_spin": 1.0}, "r²SCAN+rVV10_effective_screening_length_A": 0.043}, "built-in_voltage_as_the_top's_electron_barrier_less_the_bottom's_interpolated_to_no_displacement_field_V": {"r²SCAN+rVV10": -1.21, "PBEsol": -1.09, "LDA": -1.08, "RPBE": -1.1, "TASK": -1.4, "the_methods_agree_in_sign": "yes"}, "mean_of_the_two_electron_barriers_upwards_less_downwards_eV": {"r²SCAN+rVV10": -0.82, "PBEsol": -0.78, "LDA": -0.77, "RPBE": -0.79, "TASK": -0.85, "the_methods_agree_in_sign": "yes"}, "energy_polarised_upwards_less_downwards_J_per_m2": {"r²SCAN+rVV10": 2.26, "PBEsol": 2.29, "LDA": 2.19, "RPBE": 2.64, "the_methods_agree_in_sign": "yes", "PBEsol_on_a_finer_k-mesh": 2.31, "r²SCAN+rVV10_with_spin": 2.27}, "r²SCAN+rVV10_voltage_on_the_top_electrode_that_would_make_both_equally_stable_to_first_order_V": -1.1}, "polarised_upwards": {"outcome": "It stays polar, with 90% of the bulk's polarisation across its middle.", "between_the_outermost_cation_planes_A": 17.17, "barriers_at_the_bottom_and_top_eV": {"HSE06's edges on r²SCAN+rVV10's line-up": {"for_electrons": [1.94, 0.58], "for_holes": [1.88, 3.24]}, "r²SCAN+rVV10": {"for_electrons": [1.6, 0.24], "for_holes": [1.31, 2.67]}, "PBEsol": {"for_electrons": [1.3, 0.06], "for_holes": [1.11, 2.36]}, "LDA": {"for_electrons": [1.27, 0.03], "for_holes": [1.1, 2.34]}, "RPBE": {"for_electrons": [1.4, 0.15], "for_holes": [1.17, 2.42]}, "TASK": {"for_electrons": [2.07, 0.52], "for_holes": [1.48, 3.02]}, "PBEsol_on_a_finer_k-mesh": {"for_electrons": [1.3, 0.06], "for_holes": [1.12, 2.36]}}, "upward_field_in_the_film_MV_per_cm": {"r²SCAN+rVV10": -7.9, "PBEsol": -7.2, "LDA": -7.2, "RPBE": -7.3, "TASK": -9.0}, "r²SCAN+rVV10_in_the_middle": {"upward_polarisation_of_its_structure_at_no_field_uC_per_cm2": 95.6, "upward_displacement_field_uC_per_cm2": 91.6, "strain_across_the_film_percent": -1.2}, "r²SCAN+rVV10_cation_planes_from_the_bottom": {"height_A": [0.0, 2.48, 4.93, 7.38, 9.83, 12.28, 14.74, 17.17], "cations'_offset_above_their_layer's_anions_A": [0.38, 0.45, 0.45, 0.44, 0.44, 0.45, 0.45, 0.42], "that_offset_in_the_bulk_A": [0.5, 0.5, 0.5, 0.5, 0.5, 0.5, 0.5, 0.5], "states_at_the_Fermi_level_per_eV_and_cation": [0.021, 0.0049, 0.00046, 0.00015, 0.00016, 0.0013, 0.0085, 0.038], "cations'_mean_Bader_charge_e": [2.23, 2.23, 2.23, 2.23, 2.23, 2.23, 2.22, 1.69]}, "r²SCAN+rVV10_interfaces": {"bottom": {"outermost_cations_to_the_electrode's_first_plane_A": 2.54, "that_plane's_buckling_A": 0.41, "outermost_non-metals'_heights_beyond_those_cations_A": {"N": [0.22, 0.46, 0.47]}, "contacts_from_the_film_to_the_electrode": [{"pair": "N–Pt", "per_nm2": 10.9, "shortest_and_mean_A": [2.1, 2.15]}, {"pair": "Sc–Pt", "per_nm2": 14.5, "shortest_and_mean_A": [2.63, 3.29]}, {"pair": "Al–Pt", "per_nm2": 21.7, "shortest_and_mean_A": [2.99, 3.03]}], "Bader_charge_of_the_electrode's_nearer_half_e_per_nm2": 0.34, "outermost_non-metals'_mean_Bader_charges_e": {"N": -1.85}, "search": "PET-MAD relaxed 192 structures, and DFT tried 4. In J/m² over the chosen one they had 0.00, 0.01, 0.24, 0.23 in r²SCAN+rVV10, roughly, and 0.00, 0.07, 0.19, 0.21 on PET-MAD."}, "top": {"outermost_cations_to_the_electrode's_first_plane_A": 2.27, "that_plane's_buckling_A": 0.29, "outermost_non-metals'_heights_beyond_those_cations_A": {"N": [-0.58, -0.38, -0.32]}, "contacts_from_the_film_to_the_electrode": [{"pair": "N–Nb", "per_nm2": 7.2, "shortest_and_mean_A": [2.48, 2.52]}, {"pair": "Al–Nb", "per_nm2": 21.7, "shortest_and_mean_A": [2.8, 2.87]}, {"pair": "Sc–Nb", "per_nm2": 10.9, "shortest_and_mean_A": [3.05, 3.11]}], "Bader_charge_of_the_electrode's_nearer_half_e_per_nm2": 1.39, "outermost_non-metals'_mean_Bader_charges_e": {"N": -2.23}, "search": "Of 192 structures relaxed on PET-MAD, no other was distinct and low enough to try in DFT."}}, "r²SCAN+rVV10_structure": {"formula": "N33Sc8Al16Nb12Pt20", "cell_A": [[5.636, 0.0, 0.0], [-2.818, 4.905, 0.0], [-0.711, 1.199, 40.385]], "atoms_x_y_z_A": "Pt -0.08 3.28 -11.70; Pt 1.40 0.74 -11.64; Pt 2.69 3.17 -11.62; Pt 4.29 0.82 -11.50; Pt 4.20 2.45 -9.31; Pt -0.01 4.88 -9.30; Pt 1.36 2.42 -9.30; Pt 2.82 4.87 -9.28; Pt 1.38 4.05 -7.05; Pt 2.79 1.61 -7.05; Pt -1.42 4.07 -7.04; Pt -0.04 1.61 -7.03; Pt 2.84 3.20 -4.84; Pt 4.13 0.77 -4.83; Pt 1.40 0.85 -4.81; Pt -0.02 3.25 -4.77; Pt 2.79 4.87 -2.81; Pt 4.29 2.29 -2.49; Pt 1.47 2.55 -2.49; Pt -0.19 4.87 -2.39; N 1.77 3.04 -0.47; N 4.59 1.83 -0.46; N -0.71 4.89 -0.22; Sc 2.78 4.89 -0.18; Al 0.02 3.22 0.09; Al 2.84 1.66 0.09; N 0.11 3.10 1.98; N 2.93 1.77 1.98; N 2.69 4.89 2.13; Sc -0.86 4.89 2.39; Al -0.93 1.66 2.52; Al 1.89 3.22 2.52; N -1.01 1.76 4.42; N 1.81 3.11 4.42; N -0.78 4.89 4.63; Sc 2.77 4.89 4.86; Al 0.03 3.21 4.97; Al 2.85 1.67 4.97; N 0.11 3.10 6.86; N 2.93 1.77 6.86; N 2.69 4.89 7.09; Sc -0.85 4.89 7.29; Al -0.93 1.67 7.43; Al 1.88 3.21 7.43; N -1.00 1.77 9.32; N 1.81 3.11 9.32; N -0.77 4.89 9.52; Sc 2.78 4.89 9.74; Al 2.85 1.66 9.87; Al 0.03 3.21 9.88; N 2.93 1.77 11.75; N 0.11 3.11 11.78; N 2.70 4.89 11.98; Sc -0.85 4.90 12.21; Al -0.94 1.66 12.32; Al 1.90 3.21 12.32; N 4.61 1.77 14.21; N 1.83 3.09 14.21; N -0.76 4.90 14.47; Sc 2.75 4.89 14.66; Al 0.05 3.19 14.73; Al 2.86 1.68 14.83; N 0.15 3.05 16.58; N 2.95 1.77 16.79; N 2.69 4.87 16.85; Sc -0.84 4.82 16.97; Al -0.86 1.66 17.26; Al 1.85 3.23 17.27; Nb 2.83 4.88 19.33; Nb 2.86 1.60 19.35; Nb 0.03 3.25 19.62; N 3.67 3.22 20.56; N 1.00 1.50 20.59; N 3.91 0.16 20.62; Nb 1.82 3.27 21.66; Nb -0.84 4.79 21.67; Nb -0.84 1.76 21.93; N -2.74 4.88 22.97; N 2.80 1.61 22.99; N 0.22 3.48 23.08; Nb -1.71 3.20 24.13; Nb 0.94 1.68 24.19; Nb 3.91 0.11 24.41; N -0.90 4.87 25.37; N 2.11 3.33 25.45; N -0.97 1.82 25.63; Nb 0.20 3.34 26.53; Nb 0.12 0.26 26.55; Nb 2.68 1.64 26.59"}}, "polarised_downwards": {"outcome": "It stays polar, with 105% of the bulk's polarisation across its middle.", "between_the_outermost_cation_planes_A": 17.51, "barriers_at_the_bottom_and_top_eV": {"HSE06's edges on r²SCAN+rVV10's line-up": {"for_electrons": [2.59, 1.57], "for_holes": [1.69, 2.71]}, "r²SCAN+rVV10": {"for_electrons": [2.25, 1.23], "for_holes": [1.11, 2.14]}, "PBEsol": {"for_electrons": [1.92, 1.01], "for_holes": [0.96, 1.87]}, "LDA": {"for_electrons": [1.86, 0.98], "for_holes": [0.97, 1.85]}, "RPBE": {"for_electrons": [2.02, 1.11], "for_holes": [1.0, 1.92]}, "TASK": {"for_electrons": [2.75, 1.54], "for_holes": [1.26, 2.47]}, "PBEsol_on_a_finer_k-mesh": {"for_electrons": [1.91, 1.0], "for_holes": [0.97, 1.87]}, "r²SCAN+rVV10_with_spin": {"for_electrons": [2.24, 1.24], "for_holes": [1.13, 2.13]}}, "upward_field_in_the_film_MV_per_cm": {"r²SCAN+rVV10": -5.8, "PBEsol": -5.2, "LDA": -5.1, "RPBE": -5.2, "TASK": -6.9}, "r²SCAN+rVV10_in_the_middle": {"upward_polarisation_of_its_structure_at_no_field_uC_per_cm2": -111.2, "upward_displacement_field_uC_per_cm2": -114.1, "strain_across_the_film_percent": 0.5}, "r²SCAN+rVV10_cation_planes_from_the_bottom": {"height_A": [0.0, 2.55, 5.04, 7.53, 10.02, 12.51, 15.0, 17.51], "cations'_offset_above_their_layer's_anions_A": [-0.58, -0.53, -0.53, -0.53, -0.53, -0.53, -0.53, -0.52], "that_offset_in_the_bulk_A": [-0.5, -0.5, -0.5, -0.5, -0.5, -0.5, -0.5, -0.5], "states_at_the_Fermi_level_per_eV_and_cation": [0.018, 0.0091, 0.0007, 0.00028, 4.8e-05, 0.00021, 0.0018, 0.019], "cations'_mean_Bader_charge_e": [2.18, 2.23, 2.23, 2.23, 2.23, 2.23, 2.22, 2.2]}, "r²SCAN+rVV10_interfaces": {"bottom": {"outermost_cations_to_the_electrode's_first_plane_A": 2.41, "that_plane's_buckling_A": 0.08, "outermost_non-metals'_heights_beyond_those_cations_A": {"N": [-0.63, -0.63, -0.49]}, "contacts_from_the_film_to_the_electrode": [{"pair": "Al–Pt", "per_nm2": 7.2, "shortest_and_mean_A": [2.52, 2.53]}, {"pair": "Sc–Pt", "per_nm2": 14.5, "shortest_and_mean_A": [2.71, 3.12]}], "Bader_charge_of_the_electrode's_nearer_half_e_per_nm2": -5.34, "outermost_non-metals'_mean_Bader_charges_e": {"N": -2.18}, "search": "PET-MAD relaxed 192 structures, and DFT tried 4. In J/m² over the chosen one they had 0.00, 0.02, 0.01, 0.26 in r²SCAN+rVV10, roughly, and 0.00, 0.01, 0.03, 0.30 on PET-MAD."}, "top": {"outermost_cations_to_the_electrode's_first_plane_A": 2.62, "that_plane's_buckling_A": 0.06, "outermost_non-metals'_heights_beyond_those_cations_A": {"N": [0.4, 0.57, 0.58]}, "contacts_from_the_film_to_the_electrode": [{"pair": "N–Nb", "per_nm2": 10.9, "shortest_and_mean_A": [2.04, 2.11]}, {"pair": "Al–Nb", "per_nm2": 21.7, "shortest_and_mean_A": [3.14, 3.25]}, {"pair": "Sc–Nb", "per_nm2": 10.9, "shortest_and_mean_A": [3.17, 3.19]}], "Bader_charge_of_the_electrode's_nearer_half_e_per_nm2": 4.09, "outermost_non-metals'_mean_Bader_charges_e": {"N": -2.08}, "search": "Of 192 structures relaxed on PET-MAD, no other was distinct and low enough to try in DFT."}}, "r²SCAN+rVV10_structure": {"formula": "N33Sc8Al16Pt20Nb12", "cell_A": [[5.636, 0.0, 0.0], [-2.818, 4.905, 0.0], [-0.95, -1.386, 40.931]], "atoms_x_y_z_A": "Pt 1.02 0.87 -11.58; Pt -0.30 3.22 -11.54; Pt 3.79 0.75 -11.50; Pt 2.58 3.32 -11.40; Pt 5.29 0.02 -9.19; Pt -0.36 4.88 -9.19; Pt 1.10 2.44 -9.18; Pt 3.92 2.42 -9.17; Pt -1.74 4.08 -6.95; Pt 1.09 4.08 -6.95; Pt -0.31 1.63 -6.95; Pt 2.51 1.62 -6.93; Pt 1.09 0.82 -4.73; Pt -0.31 3.26 -4.72; Pt 3.93 0.81 -4.70; Pt 2.52 3.27 -4.70; Pt -0.33 4.89 -2.46; Pt 2.51 4.89 -2.41; Pt 1.10 2.43 -2.40; Pt 3.93 2.46 -2.38; Sc 3.68 0.08 -0.03; Al -1.89 3.31 0.01; Al 0.93 1.74 0.02; N 0.13 0.07 0.49; N 2.72 1.84 0.63; N -0.10 3.21 0.63; Al 2.79 1.74 2.51; Al -0.03 3.31 2.51; Sc 0.03 0.07 2.61; N 3.58 0.07 2.98; N -1.81 3.19 3.13; N 1.01 1.86 3.13; Al -1.89 3.29 5.00; Al 0.93 1.76 5.00; Sc 3.66 0.07 5.10; N 0.13 0.07 5.43; N 2.70 1.86 5.63; N -0.11 3.19 5.63; Al 2.78 1.75 7.50; Al -0.04 3.29 7.50; Sc 0.05 0.07 7.57; N 3.59 0.07 7.93; N -1.81 3.19 8.12; N 1.01 1.85 8.12; Al -1.89 3.29 9.99; Al 0.93 1.75 9.99; Sc 3.67 0.07 10.07; N 0.12 0.07 10.44; N 2.71 1.85 10.61; N -0.11 3.19 10.61; Al 2.78 1.75 12.48; Al -0.04 3.29 12.48; Sc 0.05 0.07 12.58; N 3.58 0.07 12.91; N -1.81 3.18 13.11; N 1.01 1.86 13.11; Al 3.74 3.29 14.98; Al 0.93 1.75 14.98; Sc 3.66 0.07 15.04; N 0.11 0.07 15.38; N -0.12 3.19 15.60; N 2.70 1.85 15.63; Al -0.03 3.32 17.47; Al 2.79 1.72 17.52; Sc 0.00 0.07 17.54; N 3.58 0.06 17.91; N -1.80 3.20 18.08; N 0.99 1.86 18.08; Nb 3.68 3.33 20.11; Nb 1.02 1.68 20.11; Nb 3.79 0.15 20.17; N -0.89 1.76 21.17; N 1.78 0.07 21.22; N 1.93 3.29 21.26; Nb 0.03 3.41 22.29; Nb 5.51 0.10 22.39; Nb 2.90 1.60 22.46; N -1.83 3.39 23.59; N 0.90 1.67 23.66; N 0.91 4.83 23.74; Nb 4.56 1.69 24.85; Nb 2.01 3.14 24.93; Nb -0.95 4.86 25.05; N 2.75 4.87 26.00; N 0.13 3.25 26.10; N 2.69 1.60 26.27; Nb -1.81 3.20 27.17; Nb 3.81 0.11 27.22; Nb 0.71 1.54 27.25"}}, "notes_on_the_results": {"doubts": ["The top electrode is strained by up to 5.0%.", "With the film polarised upwards, in r²SCAN+rVV10 a band edge at a face is within 0.3 eV of the Fermi level or past it, so carriers may spill into the film and screen it more than they would with the true gap."]}, "run_times": ["r²SCAN+rVV10 relaxation of the film's bulk crystal in VASP (12 atoms): 1,844 s on 32 vCPUs (AMD EPYC).", "r²SCAN+rVV10, PBEsol, LDA, RPBE, TASK band edges of the film's bulk crystal in VASP (12 atoms): 82 s on 32 vCPUs (Intel Xeon).", "HSE06 band edges of the film's bulk crystal in VASP (12 atoms): 927 s on 32 vCPUs (AMD EPYC).", "r²SCAN+rVV10 Berry phases and PBEsol optical permittivity of the film's bulk crystal in VASP (12 atoms): 672 s on 32 vCPUs (AMD EPYC).", "r²SCAN+rVV10 relaxation of an electrode's bulk crystal in VASP, 2 runs (4 to 8 atoms): 309 to 891 s each on 16 vCPUs (AMD EPYC).", "search for an interface's structure with the learned potential PET-MAD, 4 runs (44 to 45 atoms): 231 to 263 s each on 32 vCPUs (AMD EPYC, Intel Xeon).", "first relaxation of a capacitor with the learned potential PET-MAD, 9 runs (56 to 89 atoms): 16 to 23 s each on 8 vCPUs (AMD EPYC, Intel Xeon).", "r²SCAN+rVV10 relaxation of a capacitor in VASP, with steps from PET-MAD, 11 runs (56 to 89 atoms): 666 to 5,457 s each on 32 vCPUs (AMD EPYC, Intel Xeon).", "search for the contact between two electrodes with the learned potential PET-MAD (41 atoms): 34 s on 32 vCPUs (Intel Xeon).", "r²SCAN+rVV10 single point of a capacitor in VASP, with Bader charges by critic2, 2 runs (89 atoms): 873 to 1,152 s each on 32 vCPUs (AMD EPYC).", "PBEsol, LDA, RPBE single points of a capacitor in VASP, 2 runs (89 atoms): 946 to 1,067 s each on 32 vCPUs (AMD EPYC, Intel Xeon).", "PBEsol single point of a capacitor in VASP, 2 runs (89 atoms): 795 to 943 s each on 32 vCPUs (Intel Xeon).", "r²SCAN+rVV10 single point of a capacitor with spin in VASP, 2 runs (89 atoms): 2,074 to 4,030 s each on 32 vCPUs (AMD EPYC).", "TASK single point of a capacitor in VASP, 2 runs (89 atoms): 957 to 967 s each on 32 vCPUs (AMD EPYC, Intel Xeon).", "r²SCAN+rVV10 band edges and Berry phase of a crystal that repeats the film's middle in VASP, 2 runs (12 atoms): 80 to 137 s each on 32 vCPUs (AMD EPYC, Intel Xeon)."]}